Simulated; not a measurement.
{"formula": "La4Si2O7S3", "space_group": "I4_1/amd", "property": "point defect", "of": {"defect": "O on S's site", "site": ["S", "4b", 0, 0.25, 0.375]}, "method": {"name": "r²SCAN supercell at one k-point, searched from several starting structures in PBEsol, corrected for its size, and set against HSE06's band edges", "program": "VASP 6.6.1, with our DFT code for the band edges and the permittivity, and pydefect 0.10.1 for the correction"}, "notes": ["An electron that might trap itself beside it wasn't sought. Only the nearest neighbours are listed, so longer bonds may be left out.", "The remaining notes are on the crystal's structure and ground state.", "The gap in r²SCAN is typically 20 to 30% too narrow, by our tests."], "caution": "Some of these results are doubtful; see the notes after them.", "values": {"stable_charges": null, "transition_levels": null, "formation_energy_with_fermi_level_at_valence_band_top_eV": null, "formation_energy_with_fermi_level_in_mid_gap_eV": null}, "structure": {"origin_choice": 2, "cell": {"a": 12.159, "c": 14.443}, "sites": [["La", "16g", 0.1709, 0.4209, 0.875], ["La", "16h", 0, 0.0124, 0.3424], ["Si", "16h", 0, 0.1266, 0.0977], ["O", "8e", 0, 0.25, 0.1435], ["O", "16h", 0, 0.0264, 0.1742], ["O", "32i", 0.1164, 0.11, 0.044], ["S", "4a", 0, 0.75, 0.125], ["S", "4b", 0, 0.25, 0.375], ["S", "16f", 0.3506, 0, 0]], "relaxed_in": "r²SCAN", "starting_structure": "a measured one from the Crystallography Open Database"}, "ground_state": {"method": "r²SCAN", "program": "our DFT code", "energy_above_hull_meV_per_atom": 0, "magnetic_order": "none"}, "notes_on_the_results": {"notes": ["Charges from +2 to −2 were calculated, in a supercell of 64 atoms whose images lie 11.2 Å apart. There, at one mean-value k-point, away from Γ, VASP relaxed 17 defect structures with PBEsol, and then, with r²SCAN, the best at each charge that the defect held. A relaxation stops, often at its first step in the second functional, once it is predicted to gain under 4 meV more in the first or 8 meV in the second, and that gain is counted. One that runs out of steps may have up to 50 meV left. The size correction (after Kumagai and Oba) uses a static permittivity of 17.3 to 18.4 by axis. Of three sites it is on the one that is lowest at a charge of 0, by 0.03 and 0.26 eV in PBEsol. Its other charges were started only there, and on another site its levels may differ.", "The band edges are HSE06's, by our DFT code, 3.7 eV apart. Aligned by the mean electrostatic potential, HSE06's valence-band top lies 0.42 eV below r²SCAN's, and its conduction-band bottom 0.32 eV above r²SCAN's, whose gap is 3.01 eV with the supercell's settings. Unless it is said below, a deep level stays put while those edges move, so its depth changes by that edge's shift.", "The defect's levels aren't settled, since at a charge of +1 a run didn't finish or didn't settle.", "The study goes on without counting those runs of the defect, so none of the numbers below is settled. As the Fermi level rises through the gap, the defect's charge goes from +1 to 0. (+1/0) lies 0.31 eV above the valence-band top and 3.44 eV below the conduction-band bottom: its hole traps itself on a single S (one with 4 La neighbours). That comes from the closed shell's own orbital, counted from the band edge, which avoids the self-interaction that spreads such a carrier. This level moves with that edge, so HSE06's shift is no part of its depth. This study doesn't try the perfect crystal, which may trap a hole as deeply by itself.", "At a charge of 0, it has 2 La at 2.24 Å and 2 O at 3.38 Å, where S had 4 La at 2.93 Å and 2 O at 3.34 Å (of which 2 La are now 3.51 Å away), and lies 0.7 Å off the site. At a charge of +1 the defect has the trapped hole. 74% of its orbital is on one S. The S's 4 bonds to La, of 2.93 Å, lengthen by between 0.10 and 0.13 Å.", "Formation energy, not settled: 1.25 eV with the Fermi level in mid-gap (0.94 eV at the valence-band top and 1.25 eV at the conduction-band bottom), under the conditions of growth that favour the defect most, with chemical potentials, counted from the elements at 0 K, of −2.33 eV for O and −0.26 eV for S, in equilibrium with solid La₂Si₂O₇ from the Materials Project and solid La₂O₂S from the Materials Project. Under the conditions that favour it least, it costs 0.68 eV more.", "At a charge of +1 the defect can capture an electron from the conduction-band bottom, which frees 3.44 eV. Its luminescence isn't settled, since its levels aren't, so these numbers are only for information. The atoms then move, by 3.4 amu^½ Å in mass-weighted distance, and give 0.63 eV to phonons, so the emission peaks at 2.81 eV. Of that relaxation, 0.27 eV is the correction for the cell's size, mostly for the ions' polarisation beyond it. The motion and its forces are only those within the cell. By the forces that set off that motion, the phonons' mean energy is 31 meV, and so the Huang–Rhys factor is 21. That makes the band 0.33 eV wide at half its height in the cold, and 0.45 eV at 300 K. The two states' parabolas cross 3.1 eV up, which is the classical barrier to capture without light. Any error in HSE06's gap passes into these energies.", "At a charge of +1 at least one starting structure didn't settle, or rearranged the whole cell, and is left out. Much of the conduction-band bottom lies on La, whose 4f levels r²SCAN misplaces, so the defect's levels are less sure than usual. Not every starting structure settled in the search for a distortion that traps a hole at a charge of 0, so a lower state at a charge of +1 may have been missed.", "These further numbers aren't settled. At a charge of +1 the search for a trapped hole found one that is bound by 0.72 eV, but its atoms hadn't come to rest. The distortion that traps the hole costs 0.73 eV, so that its light would peak at 2.29 eV."], "on_the_method": {"known_error": "This sort of defect wasn't checked systematically, but donors' levels deeper than 0.1 eV were 0.4 eV from measured ones on average, and anion vacancies' 0.6 eV; formation energies were 0.5 eV off for Schottky and Frenkel pairs, nearly all in halides, and a like calculation of neutral oxygen vacancies was 0.8 eV off."}}, "run_times": {"this_property": ["Our DFT code, r²SCAN single point (64 atoms, 2×2×2 k-mesh): 18 s on 4 vCPUs (AMD EPYC 9R45).", "Our DFT code, HSE06 single point with band energies (64 atoms, 2×2×2 k-mesh, bands at 1 k-point): 7.5 min on 32 vCPUs (Intel Xeon).", "Our DFT code, r²SCAN single point with band energies (64 atoms, 16 k-points, bands at 4 k-points): 15 s on 16 vCPUs (Intel Xeon).", "Our DFT code, r²SCAN DFPT Γ-point phonons, permittivity and Born charges with their ground state (64 atoms, 16 k-points, further k-points of its own for the field's response): 5.3 min on 16 vCPUs (AMD EPYC).", "pydefect, finite-size charge corrections, 20 runs: 2 to 5 s each on 4 vCPUs, summing to 48 s.", "Its runs, timed or not, include those on the perfect crystal, and any on an element, but not those behind its hull of competing phases."]}}